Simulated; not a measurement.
{"formula": "SbO2", "space_group": "Pna2_1", "property": "infrared spectrum", "method": {"name": "r²SCAN, from the harmonic vibrations at Γ and the Born charges", "program": "dft", "known_error": "In our tests of r²SCAN on 200 measured infrared and Raman lines of 41 crystals, half of the frequencies were within 1.6% and nine in ten within 7%, soft ones worst, but no intensity was compared with a measurement."}, "notes": ["By symmetry, the optical modes are 18A2, seen in Raman spectra alone; and 17A1 + 17B1 + 17B2, seen in both Raman and infrared spectra.", "Only a few kinds of bond are examined in naming a mode's motion, so it may also stretch others.", "The lines are at their harmonic, transverse frequencies. Stability away from Γ wasn't calculated. Intensities are areas, averaged over directions and for a mole of the formula as it's written. A relative one has the largest as 100, and is null where symmetry forbids the line. Brackets give the direction of the field that is absorbed. Only the main shares of the kinetic energy are given.", "The values leave out spin–orbit coupling.", "The remaining notes are on the crystal's structure and ground state.", "The gap in r²SCAN is typically 20 to 30% too narrow, by our tests."], "caution": "Some of these results are doubtful; see the notes after them.", "structure": {"cell": {"a": 5.458, "b": 4.839, "c": 11.852}, "sites": [["Sb", "4a", 0.0228, 0.0378, 0], ["Sb", "4a", 0.1303, 0.5011, 0.2485], ["O", "4a", 0.0772, 0.8011, 0.8051], ["O", "4a", 0.1502, 0.6658, 0.4064], ["O", "4a", 0.1537, 0.2976, 0.6925], ["O", "4a", 0.1811, 0.34, 0.0942]], "relaxed_in": "r²SCAN", "starting_structure": "a measured one from the Crystallography Open Database"}, "values": {"infrared_active_lines": 51, "strongest_line_cm-1": 338, "its_intensity_km_per_mol": 424, "total_intensity_km_per_mol": 2920, "highest_polar_longitudinal_frequency_cm-1": 814, "lines": [{"frequency_cm-1": 55, "symmetry": "A2", "relative_intensity": null, "raman_active": true, "kinetic_energy": "Sb 85%"}, {"frequency_cm-1": 65, "symmetry": "A1 (∥ c)", "relative_intensity": 1, "raman_active": true, "kinetic_energy": "Sb 87%"}, {"frequency_cm-1": 78, "symmetry": "B2 (∥ b)", "relative_intensity": 0, "raman_active": true, "kinetic_energy": "Sb 99%"}, {"frequency_cm-1": 85, "symmetry": "A1 (∥ c)", "relative_intensity": 0, "raman_active": true, "kinetic_energy": "Sb 78%, O 22%"}, {"frequency_cm-1": 92, "symmetry": "B1 (∥ a)", "relative_intensity": 7, "raman_active": true, "kinetic_energy": "Sb 68%, O 32%"}, {"frequency_cm-1": 103, "symmetry": "A2", "relative_intensity": null, "raman_active": true, "kinetic_energy": "Sb 86%"}, {"frequency_cm-1": 107, "symmetry": "A2", "relative_intensity": null, "raman_active": true, "kinetic_energy": "Sb 90%"}, {"frequency_cm-1": 117, "symmetry": "B1 (∥ a)", "relative_intensity": 0, "raman_active": true, "kinetic_energy": "O 76%, Sb 24%"}, {"frequency_cm-1": 130, "symmetry": "A1 (∥ c)", "relative_intensity": 0, "raman_active": true, "kinetic_energy": "O 89%"}, {"frequency_cm-1": 137, "symmetry": "B2 (∥ b)", "relative_intensity": 1, "raman_active": true, "kinetic_energy": "Sb 86%"}, {"frequency_cm-1": 143, "symmetry": "B1 (∥ a)", "relative_intensity": 0, "raman_active": true, "kinetic_energy": "Sb 84%, O 16%"}, {"frequency_cm-1": 145, "symmetry": "A2", "relative_intensity": null, "raman_active": true, "kinetic_energy": "Sb 93%"}, {"frequency_cm-1": 179, "symmetry": "B1 (∥ a)", "relative_intensity": 3, "raman_active": true, "kinetic_energy": "Sb 81%, O 19%"}, {"frequency_cm-1": 180, "symmetry": "A1 (∥ c)", "relative_intensity": 59, "raman_active": true, "kinetic_energy": "Sb 54%, O 46%"}, {"frequency_cm-1": 191, "symmetry": "B2 (∥ b)", "relative_intensity": 0, "raman_active": true, "kinetic_energy": "Sb 90%"}, {"frequency_cm-1": 198, "symmetry": "B1 (∥ a)", "relative_intensity": 0, "raman_active": true, "kinetic_energy": "Sb 75%, O 25%"}, {"frequency_cm-1": 201, "symmetry": "A1 (∥ c)", "relative_intensity": 0, "raman_active": true, "kinetic_energy": "Sb 89%"}, {"frequency_cm-1": 214, "symmetry": "B2 (∥ b)", "relative_intensity": 0, "raman_active": true, "kinetic_energy": "Sb 86%"}, {"frequency_cm-1": 218, "symmetry": "A1 (∥ c)", "relative_intensity": 11, "raman_active": true, "kinetic_energy": "O 85%"}, {"frequency_cm-1": 223, "symmetry": "A2", "relative_intensity": null, "raman_active": true, "kinetic_energy": "O 70%, Sb 30%"}, {"frequency_cm-1": 224, "symmetry": "B1 (∥ a)", "relative_intensity": 15, "raman_active": true, "kinetic_energy": "O 84%, Sb 16%"}, {"frequency_cm-1": 234, "symmetry": "B2 (∥ b)", "relative_intensity": 28, "raman_active": true, "kinetic_energy": "O 81%, Sb 19%"}, {"frequency_cm-1": 238, "symmetry": "A2", "relative_intensity": null, "raman_active": true, "kinetic_energy": "O 83%, Sb 17%"}, {"frequency_cm-1": 243, "symmetry": "B2 (∥ b)", "relative_intensity": 0, "raman_active": true, "kinetic_energy": "O 83%, Sb 17%"}, {"frequency_cm-1": 261, "symmetry": "A2", "relative_intensity": null, "raman_active": true, "kinetic_energy": "Sb 72%, O 28%"}, {"frequency_cm-1": 262, "symmetry": "B1 (∥ a)", "relative_intensity": 7, "raman_active": true, "kinetic_energy": "O 75%, Sb 25%"}, {"frequency_cm-1": 266, "symmetry": "A1 (∥ c)", "relative_intensity": 0, "raman_active": true, "kinetic_energy": "O 89%"}, {"frequency_cm-1": 270, "symmetry": "A1 (∥ c)", "relative_intensity": 0, "raman_active": true, "kinetic_energy": "O 75%, Sb 25%"}, {"frequency_cm-1": 281, "symmetry": "A2", "relative_intensity": null, "raman_active": true, "kinetic_energy": "Sb 70%, O 30%"}, {"frequency_cm-1": 282, "symmetry": "B2 (∥ b)", "relative_intensity": 13, "raman_active": true, "kinetic_energy": "Sb 52%, O 48%"}, {"frequency_cm-1": 283, "symmetry": "A1 (∥ c)", "relative_intensity": 4, "raman_active": true, "kinetic_energy": "Sb 78%, O 22%"}, {"frequency_cm-1": 284, "symmetry": "B1 (∥ a)", "relative_intensity": 10, "raman_active": true, "kinetic_energy": "O 90%"}, {"frequency_cm-1": 297, "symmetry": "B1 (∥ a)", "relative_intensity": 4, "raman_active": true, "kinetic_energy": "Sb 78%, O 22%"}, {"frequency_cm-1": 304, "symmetry": "B2 (∥ b)", "relative_intensity": 0, "raman_active": true, "kinetic_energy": "O 95%"}, {"frequency_cm-1": 319, "symmetry": "A2", "relative_intensity": null, "raman_active": true, "kinetic_energy": "O 91%"}, {"frequency_cm-1": 338, "symmetry": "B1 (∥ a)", "relative_intensity": 100, "raman_active": true, "kinetic_energy": "O 86%", "motion": "stretches Sb–O"}, {"frequency_cm-1": 348, "symmetry": "B2 (∥ b)", "relative_intensity": 31, "raman_active": true, "kinetic_energy": "O 83%, Sb 17%"}, {"frequency_cm-1": 348, "symmetry": "A2", "relative_intensity": null, "raman_active": true, "kinetic_energy": "O 93%"}, {"frequency_cm-1": 356, "symmetry": "A1 (∥ c)", "relative_intensity": 26, "raman_active": true, "kinetic_energy": "O 79%, Sb 21%", "motion": "stretches Sb–O"}, {"frequency_cm-1": 396, "symmetry": "A1 (∥ c)", "relative_intensity": 0, "raman_active": true, "kinetic_energy": "O 98%"}, {"frequency_cm-1": 410, "symmetry": "A2", "relative_intensity": null, "raman_active": true, "kinetic_energy": "O 82%, Sb 18%"}, {"frequency_cm-1": 411, "symmetry": "B2 (∥ b)", "relative_intensity": 16, "raman_active": true, "kinetic_energy": "O 81%, Sb 19%"}, {"frequency_cm-1": 420, "symmetry": "A1 (∥ c)", "relative_intensity": 93, "raman_active": true, "kinetic_energy": "O 65%, Sb 35%"}, {"frequency_cm-1": 424, "symmetry": "B2 (∥ b)", "relative_intensity": 0, "raman_active": true, "kinetic_energy": "O 88%"}, {"frequency_cm-1": 427, "symmetry": "B1 (∥ a)", "relative_intensity": 25, "raman_active": true, "kinetic_energy": "O 97%"}, {"frequency_cm-1": 431, "symmetry": "A2", "relative_intensity": null, "raman_active": true, "kinetic_energy": "O 99%"}, {"frequency_cm-1": 451, "symmetry": "B1 (∥ a)", "relative_intensity": 1, "raman_active": true, "kinetic_energy": "O 99%", "motion": "stretches Sb–O"}, {"frequency_cm-1": 461, "symmetry": "A1 (∥ c)", "relative_intensity": 0, "raman_active": true, "kinetic_energy": "O 99%", "motion": "stretches Sb–O"}, {"frequency_cm-1": 464, "symmetry": "A2", "relative_intensity": null, "raman_active": true, "kinetic_energy": "O 96%", "motion": "stretches Sb–O"}, {"frequency_cm-1": 468, "symmetry": "B2 (∥ b)", "relative_intensity": 1, "raman_active": true, "kinetic_energy": "O 97%", "motion": "stretches Sb–O"}, {"frequency_cm-1": 483, "symmetry": "A2", "relative_intensity": null, "raman_active": true, "kinetic_energy": "O 96%", "motion": "stretches Sb–O"}, {"frequency_cm-1": 491, "symmetry": "B2 (∥ b)", "relative_intensity": 2, "raman_active": true, "kinetic_energy": "O 97%", "motion": "stretches Sb–O"}, {"frequency_cm-1": 519, "symmetry": "B1 (∥ a)", "relative_intensity": 5, "raman_active": true, "kinetic_energy": "O 79%, Sb 21%"}, {"frequency_cm-1": 579, "symmetry": "A1 (∥ c)", "relative_intensity": 31, "raman_active": true, "kinetic_energy": "O 98%", "motion": "stretches Sb–O"}, {"frequency_cm-1": 599, "symmetry": "A2", "relative_intensity": null, "raman_active": true, "kinetic_energy": "O 95%", "motion": "stretches Sb–O"}, {"frequency_cm-1": 599, "symmetry": "B2 (∥ b)", "relative_intensity": 23, "raman_active": true, "kinetic_energy": "O 98%", "motion": "stretches Sb–O"}, {"frequency_cm-1": 602, "symmetry": "B1 (∥ a)", "relative_intensity": 0, "raman_active": true, "kinetic_energy": "O 98%", "motion": "stretches Sb–O"}, {"frequency_cm-1": 616, "symmetry": "A1 (∥ c)", "relative_intensity": 22, "raman_active": true, "kinetic_energy": "O 97%", "motion": "stretches Sb–O"}, {"frequency_cm-1": 631, "symmetry": "B2 (∥ b)", "relative_intensity": 54, "raman_active": true, "kinetic_energy": "O 96%", "motion": "stretches Sb–O"}, {"frequency_cm-1": 640, "symmetry": "A2", "relative_intensity": null, "raman_active": true, "kinetic_energy": "O 96%", "motion": "stretches Sb–O"}, {"frequency_cm-1": 678, "symmetry": "B1 (∥ a)", "relative_intensity": 17, "raman_active": true, "kinetic_energy": "O 94%", "motion": "stretches Sb–O"}, {"frequency_cm-1": 703, "symmetry": "A1 (∥ c)", "relative_intensity": 0, "raman_active": true, "kinetic_energy": "O 96%", "motion": "stretches Sb–O"}, {"frequency_cm-1": 718, "symmetry": "B1 (∥ a)", "relative_intensity": 45, "raman_active": true, "kinetic_energy": "O 93%", "motion": "stretches Sb–O"}, {"frequency_cm-1": 728, "symmetry": "A1 (∥ c)", "relative_intensity": 0, "raman_active": true, "kinetic_energy": "O 96%", "motion": "stretches Sb–O"}, {"frequency_cm-1": 737, "symmetry": "B2 (∥ b)", "relative_intensity": 29, "raman_active": true, "kinetic_energy": "O 94%", "motion": "stretches Sb–O"}, {"frequency_cm-1": 738, "symmetry": "B1 (∥ a)", "relative_intensity": 0, "raman_active": true, "kinetic_energy": "O 93%", "motion": "stretches Sb–O"}, {"frequency_cm-1": 738, "symmetry": "A2", "relative_intensity": null, "raman_active": true, "kinetic_energy": "O 95%", "motion": "stretches Sb–O"}, {"frequency_cm-1": 808, "symmetry": "A2", "relative_intensity": null, "raman_active": true, "kinetic_energy": "O 100%", "motion": "stretches Sb–O"}, {"frequency_cm-1": 809, "symmetry": "B2 (∥ b)", "relative_intensity": 1, "raman_active": true, "kinetic_energy": "O 100%", "motion": "stretches Sb–O"}]}, "ground_state": {"method": "r²SCAN", "program": "dft", "energy_above_hull_meV_per_atom": 0, "magnetic_order": "none"}, "notes_on_the_results": {"notes": ["The second strongest line, at 420 cm⁻¹, is 93% as strong as the strongest, so a small error could make them change places.", "The Born charges, as means over directions and each element's atoms, are 4.75 for Sb and −2.38 for O. A line's dipole needn't follow from the mean Born charges, since their principal values run from 3.51 to 5.61 for Sb and from −3.48 to −1.06 for O."]}, "run_times": {"this_property": ["r²SCAN DFPT Γ-point phonons, permittivity and Born charges with their ground state (24 atoms, 48 k-points, further k-points of its own for the field's response): 94 s on 16 vCPUs (AMD EPYC)."]}}